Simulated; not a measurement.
{"formula": "Zr10Ga6N", "space_group": "P-31m", "property": "electron–phonon coupling and superconductivity", "method": {"name": "Harmonic phonons and their coupling to the electrons by linear response in r²SCAN, without spin–orbit coupling, and then the isotropic Eliashberg equations, with an assumed μ* of 0.13, the conventional value (arXiv:cond-mat/9604124), which we take at the phonons' root mean square energy", "program": "dft", "known_error": "In our tests on 39 superconductors it gave 0.3 to 5.5 times the measured transition temperature, and typically 1.3 times, on 20 its λ was typically 1.5 times the value inferred from experiment, and a few metals that hardly superconduct, or don't, got transitions of up to 12 K."}, "notes": ["The mesh of phonons stands for a supercell 11 Å wide. The electrons' smearing of 0.4 eV, with which the phonons were calculated, can hide a weak charge-density wave. For the sums over the Fermi surface, the phonons and their coupling were interpolated onto a much denser mesh.", "Spin fluctuations are left out, and if they are strong here they would lower the transition, or remove it.", "Our own script gets the gap at 0 K, which is Δ and not 2Δ, from the isotropic transition by Mitrović's fit, the coherence length from that gap, and the penetration depth from λ and the plasma energy, as means over directions for a crystal without defects."], "caution": "Some of these results are doubtful; see the notes after them.", "structure": {"cell": {"a": 8.08, "c": 5.714}, "sites": [["Zr", "2c", "1/3", "2/3", 0], ["Zr", "2d", "1/3", "2/3", 0.5], ["Zr", "6k", 0.2333, 0, 0.2387], ["Ga", "6k", 0.3972, 0, 0.7453], ["N", "1a", 0, 0, 0]], "relaxed_in": "r²SCAN", "starting_structure": "a guess, made by putting other elements into another crystal's structure, and relaxing or resizing it with learned potentials"}, "values": {"electron_phonon_coupling_lambda": 0.89, "lambda_by_the_element_that_moves": {"Zr": 0.55, "Ga": 0.32, "N": 0.02}, "three_lowest_branches_share_of_lambda_percent": 28, "most_strongly_coupled_share_of_the_zone_that_gives_half_of_lambda_percent": 44, "superconducting_temperature_K": 6.6, "superconducting_temperature_at_other_mu_star_K": {"0.10": 8.3, "0.16": 5.2}, "superconducting_temperature_anisotropic_K": 7.3, "superconducting_temperature_by_mcmillans_formula_K": 7.0, "superconducting_temperature_by_allen_and_dynes_formula_K": 7.4, "superconducting_gap_meV": 1.1, "gap_spread_percent": 41, "london_penetration_depth_nm": 110, "coherence_length_nm": 23, "sommerfeld_coefficient_with_phonon_enhancement_mJ_per_K2_per_mol_of_formula_units": 68, "states_of_both_spins_at_fermi_level_per_eV_per_atom": 0.9, "plasma_energy_eV": 2.5, "root_mean_square_fermi_speed_1e6_m_per_s": 0.22, "coupling_weighted_logarithmic_mean_phonon_energy_meV": 13, "coupling_weighted_root_mean_square_phonon_energy_meV": 17, "lambda_times_mean_square_phonon_energy_meV2": 250, "phonon_energy_below_which_half_of_lambda_lies_meV": 13, "highest_phonon_energy_meV": 52}, "ground_state": {"method": "r²SCAN", "program": "dft", "energy_above_hull_meV_per_atom": 7, "magnetic_order": "none"}, "notes_on_the_results": {"notes": ["The anisotropic transition temperature is from equations that let the gap vary over the Fermi surface, and follow the density of states away from the Fermi level. At a quarter of that temperature, the middle 90% of the states at the Fermi level have gaps of 0.96 to 1.44 meV, a spread of 41% of their mean.", "With an eighth of the points on the mesh for the Fermi surface, λ comes out 1% lower, and the transition 0.1 K lower. The full mesh's density of states is within 3% of the converged one. The phonons' own mesh wasn't refined."]}, "run_times": {"this_property": ["r²SCAN single point (17 atoms, 36 k-points): 6 s on 4 vCPUs (AMD EPYC).", "r²SCAN single point (17 atoms, 324 k-points): 12 s on 16 vCPUs (Intel Xeon).", "r²SCAN relaxation (17 atoms, 175 k-points, 2 steps): 14 s on 16 vCPUs (Intel Xeon).", "r²SCAN DFPT electron–phonon coupling with its ground state, Boltzmann resistivity and Eliashberg equations (17 atoms, 6×6×6 k-mesh, 2×2×2 q-mesh, 14×14×14 fine k- and q-mesh): 36 min on 60 vCPUs (Intel Xeon).", "Together these used 36 vCPU-hours."]}}